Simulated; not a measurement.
{"formula": "RbAl(SeO4)2", "space_group": "P-3", "property": "refractive index and optical absorption", "method": {"name": "r²SCAN by independent particles, moved to HSE06's gap, without excitons, local fields, phonons or spin–orbit coupling", "program": "dft", "known_error": "In our tests on 54 crystals with direct gaps over 1.2 eV, it missed the refractive index measured below the gap by 3% on average, while Abbe numbers were about a quarter too high, and absorption near the edge was often only half the measured."}, "notes": ["The remaining notes are on the crystal's structure and ground state.", "The gap in r²SCAN is typically 20 to 30% too narrow, by our tests."], "structure": {"cell": {"a": 4.912, "c": 8.553}, "sites": [["Rb", "1a", 0, 0, 0], ["Al", "1b", 0, 0, 0.5], ["Se", "2d", "1/3", "2/3", 0.3068], ["O", "2d", "1/3", "2/3", 0.1178], ["O", "6g", 0.0402, 0.3277, 0.3685]], "relaxed_in": "r²SCAN", "starting_structure": "a calculated one from the Alexandria database"}, "values": {"refractive_index_at_long_wavelengths": 1.64, "electronic_permittivity": 2.7, "refractive_index_at_589_nm": 1.66, "refractive_index_at_589_nm_by_polarisation": {"across c": 1.67, "along c": 1.65}, "birefringence_at_long_wavelengths": 0.011, "birefringence_at_589_nm": 0.013, "abbe_number": 57, "onset_of_direct_absorption_at_1_per_μm_eV": 6.45, "onset_above_band_gap_eV": 0.59, "onset_of_direct_absorption_at_10_per_μm_eV": 6.89, "direct_absorption_at_589_nm_per_μm": 0, "efficiency_of_an_ideal_solar_cell_0.5_μm_thick_by_direct_absorption_percent": 0.0}, "ground_state": {"method": "r²SCAN", "program": "dft", "energy_above_hull_meV_per_atom": 0, "magnetic_order": "none"}, "notes_on_the_results": {"notes": ["Every transition is moved up by 1.31 eV, which makes the least direct gap 5.99 eV, as in HSE06. The band gap in HSE06 is 5.86 eV, and without phonons nothing is absorbed between the two.", "The transition across r²SCAN's least direct gap, at Γ, is forbidden or nearly so: its Kane energy 2|p|²/m is under 0.01 eV. The first transition at that point whose mean Kane energy is 1 eV or more lies 0.79 eV higher.", "Direct absorption that is under 1 per μm, but can still matter in a thick piece, begins at the least direct gap of 5.99 eV.", "Some polarisation reaches 1 per μm at 6.35 eV, and at 6.72 eV all of them do, a spread of 0.36 eV. By axis, it is first reached at 6.35 eV across c and 6.72 eV along c.", "Up to 13 eV, the mean ε₂, smoothed by 0.1 eV, has peaks of 2.2 at 7.7 eV, 2.4 at 8.4 eV, 3.3 at 10.1 eV and 3.5 at 11.9 eV.", "The onsets share the error of HSE06's gap. In our tests on crystals other than halides to which it gave 4 to 6 eV, HSE06 missed 14 measured band gaps by 0.4 eV on average, nearly always too narrow, and 28 edges of absorption by as much, either way."]}, "run_times": {"this_property": ["HSE06 single point with band energies (12 atoms, 36 k-points, bands at 3 k-points): 18 s on 16 vCPUs (Intel Xeon).", "r²SCAN single point with independent-particle optics (12 atoms, 150 k-points, 75-point k-mesh for the optics, 84 bands, k·p interpolation between the k-points): 48 s on 4 vCPUs (Intel Xeon).", "r²SCAN single point with independent-particle optics (12 atoms, 150 k-points, 1 k-point for the optics, 24 empty bands): 20 s on 4 vCPUs (Intel Xeon).", "Together these used 9.3 vCPU-minutes."]}}